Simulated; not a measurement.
{"formula": "Rb2GeS3", "space_group": "C2/m", "property": "point defect", "of": {"defect": "F on S's site", "site": ["S", "4i", 0.3873, 0, 0.5949]}, "method": {"name": "HSE06 supercell at one k-point, with the atoms held where r²SCAN+rVV10 left them after a search in PBEsol, and corrected for its size", "program": "VASP 6.6.1, with our DFT code for the band gap and the permittivities, and pydefect 0.10.1 for the correction"}, "notes": ["Charges from +1 to −1 were calculated, in a supercell of 48 atoms whose images lie 11.8 Å apart. There, at one mean-value k-point, away from Γ, VASP relaxed 13 defect structures with PBEsol, and then, with r²SCAN+rVV10, the best at each charge that the defect held. A relaxation stops, often at its first step in the second functional, once it is predicted to gain under 4 meV more in the first or 8 meV in the second, and that gain is counted. One that runs out of steps may have up to 50 meV left. The size correction (after Kumagai and Oba) uses a static permittivity of 6.2 to 7.6 by axis. Of three sites it is on the one that is lowest at a charge of +1, by 0.01 and 0.39 eV in PBEsol. Its other charges were started only there, and on another site its levels may differ.", "Only the nearest neighbours are listed, so longer bonds may be left out.", "The remaining notes are on the crystal's structure and ground state.", "The gap in r²SCAN+rVV10 is typically 20 to 30% too narrow, by our tests."], "caution": "Some of these results are doubtful; see the notes after them.", "values": {"host_band_gap_eV": 3.39, "stable_charges": [1, -1], "transition_levels": [{"charges": "+1/-1", "above_valence_band_eV": 2.33, "below_conduction_band_eV": 1.06}]}, "structure": {"cell": {"a": 13.328, "b": 6.864, "c": 9.581, "beta": 124.89}, "sites": [["Rb", "4i", 0.082, 0, 0.3626], ["Rb", "4i", 0.3059, 0, 0.1844], ["Ge", "4i", 0.3804, 0, 0.8144], ["S", "4g", 0, 0.2552, 0], ["S", "4i", 0.2035, 0, 0.7739], ["S", "4i", 0.3873, 0, 0.5949]], "relaxed_in": "r²SCAN+rVV10", "starting_structure": "a measured one from the Crystallography Open Database"}, "ground_state": {"method": "r²SCAN+rVV10", "program": "our DFT code", "energy_above_hull_meV_per_atom": 0, "magnetic_order": "none"}, "notes_on_the_results": {"notes": ["VASP then ran HSE06 on three of the defect's structures and on the perfect cell, with the atoms held. Those are the states that were stable in r²SCAN or might become so, and the hybrid hasn't tested any other charge. The valence-band top is the perfect cell's highest level, moved by r²SCAN's step from its k-point to the true top, and the gap of 3.4 eV is HSE06's by our DFT code.", "As the Fermi level rises through the gap, the defect's charge goes from +1 to −1. (+1/−1) lies 2.33 eV above the valence-band top and 1.06 eV below the conduction-band bottom. It takes more than one electron at once (negative U), and there the charge 0 lies 0.29 eV higher.", "Counting from the valence-band top, the study from r²SCAN+rVV10's energies, in the same gap, has (+1/−1) at 2.21 eV.", "At a charge of +1, it has 1 Ge at 1.83 Å, where S had 1 Ge at 2.16 Å, and lies 0.6 Å off the site. At a charge of −1, it has 4 Rb at 2.66 to 2.98 Å and 1 Ge at 3.02 Å, where S had 1 Ge at 2.16 Å, and lies 1.1 Å off the site, and one Rb atom has moved 0.8 Å towards the defect's site.", "HSE06 often makes so wide a gap too narrow, by a few tenths of an eV or, in the widest, by over 2 eV, so levels may lie further from one edge or both than is given, and one just inside the true gap may be missed.", "The remaining notes are on the crystal's structure and ground state.", "Learned potentials relaxed some other structures of this formula and put them higher, and DFT didn't calculate them, so one may still be lower."], "on_the_method": {"known_error": "Twenty donors' levels were 0.13 eV from measured ones on average, but the eight deeper than 0.1 eV were 0.3 off and the worst 1.2."}}, "run_times": {"this_property": ["Our DFT code, r²SCAN single point, 2 runs (12 atoms): 7 s (30 k-points) and 13 s (108 k-points) on 4 vCPUs (AMD EPYC).", "Our DFT code, r²SCAN single point with band energies (12 atoms, 30 k-points, bands at 69 k-points): 7 s on 16 vCPUs (AMD EPYC).", "Our DFT code, r²SCAN single point with band energies (12 atoms, 30 k-points, bands at 11 k-points): 9 s on 4 vCPUs (AMD EPYC).", "Our DFT code, HSE06 single point with band energies (12 atoms, 30 k-points, bands at 2 k-points): 1.7 min on 16 vCPUs (Intel Xeon).", "Our DFT code, r²SCAN single point with band energies (12 atoms, 60 k-points, bands at 4 k-points): 12 s on 4 vCPUs (Intel Xeon).", "Our DFT code, r²SCAN DFPT Γ-point phonons, permittivity and Born charges with their ground state (12 atoms, 45 k-points, further k-points of its own for the field's response): 37 s on 16 vCPUs (Intel Xeon).", "pydefect, finite-size charge corrections, 14 runs: 2 to 3 s each on 4 vCPUs, summing to 31 s.", "Its runs, timed or not, include those on the perfect crystal, and the semilocal search for the defect's structures."]}}